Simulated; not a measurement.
{"formula": "MoNi2Ir", "space_group": "Pnma", "property": "relaxed structure and formation energy", "method": {"name": "r²SCAN", "program": "dft", "known_error": "On alloys and other crystals with few anions or none in our tests, it missed measured formation enthalpies by 0.05 eV per atom and volumes by 1.5% on average. Its competing phases and elements may have used any of our builds. Put on one zero, their energies agreed within 0.13 meV per atom in nine of ten, but about one magnetic run in fifty ended in another state."}, "notes": ["A learned potential took the relaxation's first steps, and DFT finished it. No distortion of lower symmetry was looked for, except any that an order of spins or orbitals brings, so the crystal may be unstable against one.", "The values with spin–orbit coupling rest on a further run, with no atom moved. All the others leave it out.", "The hull is built from a list of measured and predicted phases of these elements, in the same method. Most of those were relaxed by a learned potential and then loosely by DFT, which in a few left the potential's cell as it was.", "In our tests the cohesive energies of 22 transition metals missed by 0.4 eV per atom on average, and a compound carries its elements' errors in proportion.", "The states at the Fermi level are averaged over about 0.1 eV.", "A label such as Ni1 counts that element's sites, in the structure's order.", "The formation energy is relative to bcc Mo, ferromagnetic fcc Ni and fcc Ir.", "Our list of phases has no other structure of this formula, so none was compared."], "structure": {"cell": {"a": 9.198, "b": 4.22, "c": 5.193}, "sites": [["Mo", "4c", 0.0787, 0.25, 0.2502], ["Ni", "4c", 0.0834, 0.25, 0.7404], ["Ni", "4c", 0.3369, 0.25, 0.0058], ["Ir", "4c", 0.3315, 0.25, 0.5017]], "relaxed_in": "r²SCAN", "before_relaxation": {"source": "a calculated one from the Alexandria database", "space_group": "Pnma", "cell": {"a": 9.279, "b": 4.263, "c": 5.246}, "sites": [["Mo", "4c", 0.0795, 0.25, 0.2499], ["Ni", "4c", 0.083, 0.25, 0.741], ["Ni", "4c", 0.3367, 0.25, 0.0057], ["Ir", "4c", 0.3318, 0.25, 0.5021]]}}, "values": {"formation_energy_eV_per_atom": -0.175, "energy_above_hull_meV_per_atom": 0, "cohesive_energy_eV_per_atom": 5.69, "band_gap_eV": 0.0, "states_at_fermi_level_per_eV_per_atom": 0.69, "unenhanced_sommerfeld_coefficient_mJ_per_K2_per_mol_of_atoms": 1.64, "density_g_per_cm3": 13.36, "volume_Å3_per_atom": 12.6, "magnetic_order": "none", "formation_energy_with_spin_orbit_eV_per_atom": -0.177, "band_gap_with_spin_orbit_eV": 0.0, "states_at_fermi_level_with_spin_orbit_per_eV_per_atom": 0.73, "dimensions_of_bonding": 3, "is_polar": false, "nearest_neighbours_Å": {"Ni–Ni": 2.54, "Mo–Ni": 2.55, "Ni–Ir": 2.58}, "neighbours": {"Mo": "8 Ni at 2.55 to 2.69 Å and 4 Ir (2 at 2.61, 1 at 2.62 and 1 at 2.67 Å) [anticuboctahedron]", "Ni1": "4 Ni (2 at 2.54, 1 at 2.60 and 1 at 2.71 Å), 4 Mo (1 at 2.55, 2 at 2.58 and 1 at 2.65 Å) and 4 Ir (1 at 2.60, 2 at 2.63 and 1 at 2.68 Å) [anticuboctahedron]", "Ni2": "4 Ni (2 at 2.54, 1 at 2.60 and 1 at 2.71 Å), 4 Mo (1 at 2.56, 2 at 2.61 and 1 at 2.69 Å) and 4 Ir (1 at 2.58 and 3 at 2.62 Å) [anticuboctahedron]", "Ir": "8 Ni at 2.58 to 2.68 Å and 4 Mo (2 at 2.61, 1 at 2.62 and 1 at 2.67 Å) [anticuboctahedron]"}, "shortest_distances_of_other_pairs_Å": {"Mo–Mo": 3.64, "Ir–Ir": 3.67}, "lowest_mixture_of_other_formulas": [{"formula": "MoIr", "space_group": "Pmma", "share_of_atoms": 0.5, "formation_energy_eV_per_atom": -0.34, "structure_is_from": "the Materials Project"}, {"formula": "Ni", "share_of_atoms": 0.5}], "energy_above_that_mixture_meV_per_atom": -5}, "notes_on_the_results": {"notes": ["The relaxed crystal is itself among the listed phases, one from Alexandria.", "No lower state came from starting with parallel or opposed spins."]}, "run_times": {"relaxation_and_ground_state": ["The learned potential PET-OMat, first guess at the structure, which DFT may not use (16 atoms): 7 s on 4 vCPUs (Intel Xeon).", "r²SCAN single point, 10 runs (16 atoms): from 9 s (168 k-points, light settings) to 2.8 min (168 k-points, spin-polarised, light settings) on 4 vCPUs, summing to 8.9 min.", "r²SCAN single point, 2 runs (16 atoms, 168 k-points, spin-polarised, light settings): 10 to 27 s each on 16 vCPUs.", "r²SCAN relaxation (16 atoms, 180 k-points, 6 steps): 8 s on 16 vCPUs (AMD EPYC).", "r²SCAN single point with band energies (16 atoms, 252 k-points, bands at 210 k-points): 45 s on 4 vCPUs (Intel Xeon 6975P-C).", "r²SCAN single point with density of states (16 atoms, 108 k-points, 864-point k-mesh for the density of states): 39 s on 4 vCPUs (Intel Xeon 6975P-C).", "r²SCAN+SOC single point with density of states (16 atoms, 108 k-points, 864-point k-mesh for the density of states): 5 s on one H100 GPU.", "Together these used 54 vCPU-minutes and 5 s of an H100."]}}